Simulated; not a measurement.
{"formula": "WMo3Fe8", "space_group": "R3m", "property": "relaxed structure and formation energy", "method": {"name": "r²SCAN", "program": "dft", "known_error": "On magnetic metals in our tests, it missed measured formation enthalpies by 0.08 eV per atom and volumes by 2% on average. Its competing phases and elements may have used any of our builds. Put on one zero, their energies agreed within 0.13 meV per atom in nine of ten, but about one magnetic run in fifty ended in another state."}, "notes": ["A learned potential took the relaxation's first steps, and DFT finished it. No distortion of lower symmetry was looked for, except any that an order of spins or orbitals brings, so the crystal may be unstable against one.", "The values with spin–orbit coupling rest on a further run, with no atom moved and the spins started along c. All the others leave it out.", "The hull is built from a list of measured and predicted phases of these elements, in the same method. Most of those were relaxed by a learned potential and then loosely by DFT, which in a few left the potential's cell as it was.", "In our tests the cohesive energies of 22 transition metals missed by 0.4 eV per atom on average, and a compound carries its elements' errors in proportion.", "The states at the Fermi level are averaged over about 0.1 eV.", "A label such as Mo1 counts that element's sites, in the structure's order.", "The formation energy is relative to bcc W, bcc Mo and ferromagnetic bcc Fe.", "r²SCAN puts the magnetic metals Cr, Fe and Co too low in energy beside many of their compounds, so one that has been made can seem unstable, most of all where that element is among its competing phases. In our tests, the formation energies of CoSb, Co₂P, Zr₂Co, HfCo₂, FeGe, FeSi and Cr₃Si lay about 0.1 to 0.2 eV per atom above measured ones, but those of Pt's alloys with Cr or Fe (CrPt₃, FePt, FePt₃ and Fe₃Pt) lay about as far below.", "r²SCAN can give a metal moments that are too large, or that the real one lacks, and can choose the wrong order."], "values": {"formation_energy_eV_per_atom": 0.147, "energy_above_hull_meV_per_atom": 148, "cohesive_energy_eV_per_atom": 5.03, "band_gap_eV": 0.0, "states_at_fermi_level_per_eV_per_atom": 0.99, "unenhanced_sommerfeld_coefficient_mJ_per_K2_per_mol_of_atoms": 2.34, "density_g_per_cm3": 9.82, "volume_Å3_per_atom": 12.94, "magnetic_order": "ferromagnetic", "kind_of_order_is_decided_in_this_method": true, "net_moment_μB_per_formula_unit": 20.95, "formation_energy_with_spin_orbit_eV_per_atom": 0.149, "band_gap_with_spin_orbit_eV": 0.0, "states_at_fermi_level_with_spin_orbit_per_eV_per_atom": 0.99, "dimensions_of_bonding": 3, "is_polar": true, "nearest_neighbours_Å": {"Fe–Fe": 2.39, "Mo–Fe": 2.8, "W–Fe": 2.8}, "neighbours": {"W": "12 Fe (3 at 2.80 and 9 at 2.81 Å) and 4 Mo at 2.93 Å", "Mo1": "12 Fe at 2.81 Å, 1 W at 2.93 Å and 3 Mo at 2.93 Å", "Mo2": "12 Fe at 2.81 Å and 4 Mo (3 at 2.93 and 1 at 2.94 Å)", "Mo3": "12 Fe (3 at 2.80 and 9 at 2.81 Å), 3 W at 2.93 Å and 1 Mo at 2.94 Å", "Fe1": "6 Fe at 2.39 Å, 3 Mo at 2.81 Å and 3 W at 2.81 Å [icosahedron]", "Fe2": "6 Fe at 2.40 Å and 6 Mo at 2.81 Å [icosahedron]", "Fe3": "6 Fe (3 at 2.39 and 3 at 2.40 Å), 1 W at 2.80 Å and 5 Mo at 2.81 Å [icosahedron]", "Fe4": "6 Fe (5 at 2.39 and 1 at 2.40 Å), 4 Mo (1 at 2.80 and 3 at 2.81 Å) and 2 W at 2.81 Å [icosahedron]"}, "lowest_mixture_of_other_formulas": [{"formula": "Fe", "share_of_atoms": 0.667}, {"formula": "WMo", "space_group": "Pm-3m", "share_of_atoms": 0.167, "formation_energy_eV_per_atom": -0.008, "structure_is_from": "OQMD"}, {"formula": "Mo", "share_of_atoms": 0.167}], "energy_above_that_mixture_meV_per_atom": 148}, "structure": {"cell": {"a": 4.788, "c": 23.46}, "sites": [["W", "3a", 0, 0, 0], ["Mo", "3a", 0, 0, 0.1248], ["Mo", "3a", 0, 0, 0.5], ["Mo", "3a", 0, 0, 0.6252], ["Fe", "3a", 0, 0, 0.3126], ["Fe", "3a", 0, 0, 0.8125], ["Fe", "9b", 0.1665, 0.8335, 0.896], ["Fe", "9b", 0.1667, 0.8333, 0.3957]], "relaxed_in": "r²SCAN", "before_relaxation": {"source": "a calculated one from the Alexandria database", "space_group": "R3m", "cell": {"a": 4.717, "c": 23.098}, "sites": [["W", "3a", 0, 0, 0], ["Mo", "3a", 0, 0, 0.1258], ["Mo", "3a", 0, 0, 0.4997], ["Mo", "3a", 0, 0, 0.6251], ["Fe", "3a", 0, 0, 0.3126], ["Fe", "3a", 0, 0, 0.8126], ["Fe", "9b", 0.1665, 0.8335, 0.8961], ["Fe", "9b", 0.1668, 0.8332, 0.3958]]}}, "notes_on_the_results": {"notes": ["Another structure of this formula, one from Alexandria in space group P3m1, lies 8 meV per atom below the crystal. That structure has a formation energy of 0.139 eV per atom and 13.0 Å³ per atom, and is listed with 12 atoms in its primitive cell. On its own mesh of k-points, that structure's gap is zero in r²SCAN."]}, "run_times": {"relaxation_and_ground_state": ["The learned potential PET-OMat, first guess at the structure, which DFT may not use (12 atoms): 7 s on 4 vCPUs (AMD EPYC).", "r²SCAN single point, 11 runs (12 atoms): from 21 s (64 k-points, spin-polarised) to 95 s (242 k-points, spin-polarised, light settings) on 4 vCPUs (Intel Xeon), summing to 8.1 min.", "r²SCAN single point, 15 runs (spin-polarised): from 13 s (24 atoms, 121 k-points, light settings) to 64 s (24 atoms, 392 k-points) on 16 vCPUs, summing to 9.8 min.", "r²SCAN relaxation, 5 runs (spin-polarised): from 30 s (12 atoms, 256 k-points, 7 steps) to 81 s (24 atoms, 128 k-points, 6 steps) on 16 vCPUs (Intel Xeon), summing to 3.8 min.", "r²SCAN single point with band energies (12 atoms, 784 k-points, bands at 154 k-points, spin-polarised): 69 s on 16 vCPUs (Intel Xeon).", "r²SCAN single point with density of states (12 atoms, 108 k-points, 864-point k-mesh for the density of states, spin-polarised): 19 s on 16 vCPUs (Intel Xeon).", "r²SCAN+SOC single point with density of states (12 atoms, 108 k-points, 864-point k-mesh for the density of states): 70 s on 16 vCPUs (Intel Xeon).", "Together these used 4.9 vCPU-hours."]}}